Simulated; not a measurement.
{"property": "binding of a point defect to a dislocation", "host": "GaP", "host_structure": "zinc-blende", "dislocation": "Lomer edge dislocation", "burgers_vector": "1/2⟨110⟩, 3.86 Å long", "line": "⟨110⟩", "glide_plane": "{001}", "core": "Ga core", "form": "5/7 ring (rings as seen along the line)", "defect": "O in place of P", "series": ["Substitutes for P, and its vacancy, at the Lomer edge dislocation (Ga core) in GaP, by defect", "O in place of P at the dislocations of GaP, by dislocation"], "definition": "The defect's energy in the perfect crystal less that at its best place found at the core, each over the same cell without it, so that a positive value means attraction. The defect is defined by the atoms added and removed, and may take any shape. The main value has the Fermi level at the middle of each method's own gap, and on each side the charge that HSE06 makes stable there, among those found. The cores' own bands keep their filling.", "cell": "A periodic cell of 560 atoms, 15.4 Å long along the line, has two straight dislocations of opposite sign. Each lies 19 Å from the nearest other, and the cell was strained to cancel its mean stress, except along the line. The two cores are chemically unlike, and can carry opposite charges, which shifts each one's electrostatic potential. One dislocation takes the defect.", "method": "Plane-wave PAW DFT in our DFT code, at 0 K, with no vibrations or spin–orbit coupling. Every run has a cutoff of 330 eV (the middle of its fade, and below the program's default for many elements) and Gaussian smearing of 0.01 eV. r²SCAN relaxed the structures, at its own lattice. The values in HSE06 and a dielectric-dependent r²SCAN hybrid (10.7% exact exchange, which is 1/ε∞ in r²SCAN) are single points on those. Each supercell's energy follows our DFT code's search for lower electronic states, magnetic ones included. The reference is a perfect supercell of 576 atoms with the same length along the line. Forces are under 0.02 eV/Å, at the k-point (¼, ¼, ¼). Charged cells have Kumagai and Oba's correction, with r²SCAN's static permittivity (a mean of 11.4), and the two cells are aligned by the potential at the atoms farthest from the cores. A charge counts only where our own test finds its carriers bound to the defect, and not spread through the cell or along a core. A carrier that only a hybrid's own relaxation would trap is missed.", "search": "At the core the learned potential PET-MAD made 54 relaxations, from unlike sites and from random leaps. At each charge of the main search another learned potential relaxed 34 starts. DFT relaxed 14 structures: the lowest of those and some sites picked for their strain or bonding, and at other charges its own lowest and some with a bond opened. The perfect crystal was searched likewise, with 12 in DFT.", "known_errors": "This kind of calculation missed its small check against measurements. In Si, r²SCAN binds neutral O 44% and neutral B 90% more strongly than measured, and neutral Au 53% more weakly, though measurements average over sites. A weaker check of sites, mostly against images of nitride alloys, passed with 9 of 10: in eight cases in GaN, AlN and diamond (four from one experiment) r²SCAN puts the solute on the observed side of the core, as its size alone would, and in GaN it picks the dislocation that gathers more Al, but not the one that gathers more Mg. Binding energies in other hosts, and the charge levels, are unchecked. In 15 repeats, a cell with 1.8 times the atoms changed r²SCAN's binding by 0.025 eV (3%) on average, and by up to 0.08 eV (20%) for a charged dopant in GaAs. In 5, a longer line changed it by 0.016 eV (1%) on average. In 29 random cases, two searches from different seeds, one twice as wide and neither with exchanges of atoms, gave main values within 0.05 eV in 25. For a vacancy and an interstitial in SiC they differed by 0.6 and 0.7 eV (19 and 66%). In 6 cases the energy at some charge differed by over 0.1 eV, so the other charges and the levels are less sure. On 67 bindings in 14 semiconductors, r²SCAN in VASP differed by 0.024 eV (2%) on average, and at most by 0.18 eV (43%), for Cu in InP. That leaves out five in which VASP ended in another spin state, and those in which it gave no value. In 58 tests of r²SCAN, PBEsol and RPBE on small cells, these settings gave forces within 0.5% of those at 600 eV with the default cores.", "doubts": ["A charged defect's binding here includes the electrostatic potential of a charged line, which depends on the distance to the other core, and in a real crystal on its screening.", "Some of these results are doubtful; see the notes after them."], "charge": {"at_the_core": 1, "in_the_perfect_crystal": 1}, "binding_energy_eV": {"r²SCAN": 1.88, "HSE06": 1.9, "dielectric-dependent r²SCAN hybrid": 1.94}, "by_charge": {"+1": {"r²SCAN at the core": "3 Ga at 1.92–2.07 Å, 0.0 μB", "r²SCAN in the perfect crystal": "3 Ga at 2.02 Å, 0.0 μB", "binding_eV": {"r²SCAN": 1.88, "HSE06": 1.9}}, "0": {"r²SCAN at the core": "leaves electrons in a band", "r²SCAN in the perfect crystal": "3 Ga at 1.99 Å, 1.0 μB"}, "−1": {"r²SCAN at the core": "leaves electrons in a band", "r²SCAN in the perfect crystal": "3 Ga at 1.91–2.09 Å, 0.0 μB"}, "−3": {"r²SCAN at the core": "not calculated", "r²SCAN in the perfect crystal": "leaves electrons in a band"}}, "charge_levels": {"about": "Transitions between the charges that count, in eV above the perfect crystal's valence edge, so with no shallow, hydrogen-like ones. HSE06 has only the charges that r²SCAN makes stable in or near its gap, at the core or in the crystal. The core's are given only within the window in which the clean core stays neutral, as judged by the clean array's bands and by opening a bond to trap two carriers.", "r²SCAN": {"crystal's_gap": 1.85, "in_the_perfect_crystal": {"+1/0": 1.05, "0/−1": 1.2}, "window": [0.34, 1.14], "at_the_core": "none found", "binding_eV_with_the_Fermi_level_at_the_window's_ends": [1.88, 1.79]}, "HSE06": {"crystal's_gap": 2.23, "in_the_perfect_crystal": {"+1/0": 1.39, "0/−1": 1.48}, "window": [0.5, 1.59], "at_the_core": "none found", "binding_eV_with_the_Fermi_level_at_the_window's_ends": [1.9, 1.58]}}, "structures_in_r²SCAN": {"about": "Of the main states. Atoms are given in Å from the guest, with z along the line, and at the core y normal to {001}. The crystal's nearest neighbours are 2.36 Å apart. A Löwdin charge depends on its basis, and suits only a comparison of the two places.", "clean_core": {"period_ang": 3.86, "in_7.71_ang_of_line": {"rings_of_3_4_5_or_7_atoms": {"5": 4, "7": 4}, "atoms_without_their_four_usual_neighbours": {"Ga bonded to 1 Ga and 3 P": 4}}, "shortest_and_longest_bonds_ang": {"Ga–P": [2.27, 2.62], "Ga–Ga": [2.42, 2.42]}, "least_and_greatest_bond_angle_deg": [99, 133]}, "at_the_core": {"ang_from_the_core's_middle": 3.7, "side": "the extra half-plane's (compressed)", "clean_site's_Voronoi_volume_percent_over_the_crystal's": -6.3, "clean_site's_neighbours": {"Ga": 4}, "electron's_potential_energy_at_the_clean_site_over_the_far_atoms'_eV": 0.99, "nearest_atoms": "3 Ga at 1.92–2.07 Å", "ang_off_its_site": 0.35, "host_atoms_that_moved_over_0.3_bonds": 0, "Lowdin_charge_e": -0.67, "moment_added_to_the_cell_muB": 0.0, "charge_correction_eV": 0.08, "atoms": ["O 0.00 0.00 0.00", "Ga 1.67 -0.94 0.16", "Ga -1.56 -1.13 0.20", "Ga -0.45 1.30 -1.54", "Ga -0.59 1.62 2.37", "P -3.40 0.21 0.25", "P -1.68 -2.47 -1.69", "P 3.43 0.55 0.23", "P 1.99 -2.33 -1.70", "P 0.06 0.23 -3.59", "Ga -2.88 1.46 -1.66", "P -1.65 -2.43 2.14", "P 1.05 3.10 -1.62", "P 1.96 -2.28 2.10", "Ga -2.99 1.45 2.17", "P 1.08 3.17 2.15", "Ga 3.17 1.89 -1.70", "P 0.05 0.25 4.13", "Ga 0.20 -3.77 -1.71", "Ga -1.70 -1.22 -3.64"]}, "in_the_perfect_crystal": {"nearest_atoms": "3 Ga at 2.02 Å", "ang_off_its_site": 0.4, "host_atoms_that_moved_over_0.3_bonds": 0, "Lowdin_charge_e": -0.67, "moment_added_to_the_cell_muB": 0.0, "charge_correction_eV": 0.07, "atoms": ["O 0.00 0.00 0.00", "Ga -1.12 0.79 1.47", "Ga -0.14 -2.00 -0.23", "Ga 1.84 0.80 -0.23", "Ga -1.48 1.05 -2.58", "P -0.15 0.11 3.52", "P 0.94 -2.98 1.63", "P 3.13 0.11 1.63", "P -1.26 3.19 1.54", "P -3.42 0.12 1.54", "P 0.90 -2.92 -2.19", "P 3.05 0.12 -2.19", "P 1.97 3.19 -0.32", "P -2.35 -2.92 -0.32", "Ga -0.17 -2.24 3.57", "Ga 3.17 -2.24 1.64", "Ga 2.06 0.91 3.57", "P -1.30 3.32 -2.26", "P -3.56 0.12 -2.26", "P -0.17 0.12 -4.22"]}}, "notes_on_the_results": {"doubts": ["So whatever happens over about 5 Å from a core may owe more to the cell than to a lone dislocation."]}, "run_times": ["r²SCAN relaxation of the host alone in the dipole's cell, with a search for lower electronic states, in our DFT code (560 atoms): 37 s on one H200.", "a search of a defect's sites and shapes, with the learned potential PET-MAD, 2 runs (560 to 576 atoms): 186 to 287 s each on 16 vCPUs (AMD EPYC, Intel Xeon).", "r²SCAN relaxation of the defect in the dipole's cell, with a search for lower electronic states, in our DFT code, 14 runs (560 atoms): 42 to 111 s each on one H100.", "relaxations with a learned potential, and not DFT, 7 runs (560 to 576 atoms): 4 to 9 s each on one shared H100.", "HSE06 single point of the defect in the dipole's cell, with a search for lower electronic states, in our DFT code (560 atoms): 92 s on one H100.", "HSE06 single point of the host alone in the dipole's cell, with a search for lower electronic states, in our DFT code (560 atoms): 84 s on one H200.", "r²SCAN relaxation of carriers that the clean core traps, in the dipole's cell, with a search for lower electronic states, in our DFT code (560 atoms): 41 s on one H200.", "HSE06 single point of carriers that the clean core traps, in the dipole's cell, with a search for lower electronic states, in our DFT code (560 atoms): 81 s on one H100.", "r²SCAN relaxation of carriers that the clean core traps, in the dipole's cell, with a search for lower electronic states, in our DFT code (560 atoms): 63 s on one H100.", "dielectric-dependent r²SCAN hybrid single point of the defect in the dipole's cell, with a search for lower electronic states, in our DFT code (560 atoms): 114 s on one H100.", "dielectric-dependent r²SCAN hybrid single point of the host alone in the dipole's cell, with a search for lower electronic states, in our DFT code (560 atoms): 104 s on one H200.", "r²SCAN relaxation of the host alone in the perfect supercell, with a search for lower electronic states, in our DFT code (576 atoms): 35 s on one H200.", "r²SCAN relaxation of the defect in the perfect supercell, with a search for lower electronic states, in our DFT code, 12 runs (576 atoms): 41 to 104 s each on one H100.", "HSE06 single point of the defect in the perfect supercell, with a search for lower electronic states, in our DFT code, 3 runs (576 atoms): 100 to 103 s each on one H100.", "HSE06 single point of the host alone in the perfect supercell, with a search for lower electronic states, in our DFT code (576 atoms): 79 s on one H200.", "dielectric-dependent r²SCAN hybrid single point of the defect in the perfect supercell, with a search for lower electronic states, in our DFT code (576 atoms): 123 s on one H100.", "dielectric-dependent r²SCAN hybrid single point of the host alone in the perfect supercell, with a search for lower electronic states, in our DFT code (576 atoms): 112 s on one H200."]}